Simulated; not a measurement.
{"formula": "Fe2Ni5Pd2", "space_group": "C2/m", "property": "magnetic moments under pressure", "method": {"name": "r²SCAN, from cells of slightly less and more volume with the shape and atoms relaxed, at 0 K", "program": "dft", "known_error": "In our tests of r²SCAN on three strongly magnetic metals, the net moment's fall with pressure was within 12% of the measured one in two of them, but three times too small in YFe₂, and in 29 crystals whose d ln m/d ln V was 1 or more, another meta-GGA found no magnetic order in half, and typically differed by a factor of two in the rest."}, "notes": ["The remaining notes are on the crystal's structure and ground state.", "r²SCAN puts the magnetic metals Cr, Fe and Co too low in energy beside many of their compounds, so one that has been made can seem unstable, most of all where that element is among its competing phases.", "r²SCAN can give a metal moments that are too large, or that the real one lacks, and can choose the wrong order."], "values": {"log_moment_slope_with_log_volume": 0.45, "hydrostatic_bulk_modulus_GPa": 198}, "structure": {"cell": {"a": 10.915, "b": 3.574, "c": 5.793, "beta": 108.42}, "sites": [["Fe", "4i", 0.4384, 0, 0.681], ["Ni", "2a", 0, 0, 0], ["Ni", "4i", 0.2157, 0, 0.327], ["Ni", "4i", 0.3341, 0, 0.9916], ["Pd", "4i", 0.1135, 0, 0.6725]], "relaxed_in": "r²SCAN", "starting_structure": "a calculated one from the Alexandria database"}, "ground_state": {"method": "r²SCAN", "program": "dft", "energy_above_hull_meV_per_atom": 69, "magnetic_order": "ferromagnetic"}, "notes_on_the_results": {"notes": ["With 2% less and more volume (steps of 0.02 in ln V), and the shape and atoms relaxed, in the same magnetic order, the pressure changes by +4.16 and −3.77 GPa, which is a bulk modulus of 198 GPa. Each 1% of volume changes a by 0.33%, b by 0.32% and c by 0.35%, and the angles too.", "The integral of the spin density's size, which is 1.35 μB per atom, changes by −0.91% when squeezed and by +0.89% when stretched, so d ln m/d ln V is 0.45. The net moment changes by −0.075 and +0.074 μB per formula unit."]}, "run_times": {"this_property": ["r²SCAN relaxation in a fixed cell, 7 runs (9 atoms, 972 k-points, spin-polarised): from 46 s (2 steps) to 1.8 min (3 steps) on 16 vCPUs (Intel Xeon), summing to 9.3 min."]}}